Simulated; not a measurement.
{"formula": "C11H16N2O4S", "space_group": "P2_1", "property": "electric field gradients and quadrupole couplings", "method": {"name": "r²SCAN+rVV10", "program": "dft", "known_error": "In our tests on 74 crystals, 83 quadrupole couplings of various elements lay typically 10% from the measured ones, and within 25% four times in five, though small ones can be far off."}, "notes": ["The gradients are for atoms at rest. Vzz is the tensor's principal value of largest size. A coupling is the size of eQVzz/h, for the isotope's tabulated quadrupole moment Q (Stone, IAEA, INDC(NDS)-0833, 2021). A site's number counts its element's sites in the structure's order.", "Our tests had no ²H, and no ¹⁴N in a molecule. Where water or a CH₃, NH₃ or NH₄ group turns, a measured coupling is an average, and can be far smaller.", "The remaining notes are on the crystal's structure and ground state.", "In a crystal of molecules, the gap in r²SCAN+rVV10 was typically 35 to 45% narrower than by G₀W₀ in our tests."], "caution": "The crystal's structure or ground state is in some doubt; see the notes after the results.", "values": {"sites": {"C1": {"Vzz_1e21_V_per_m2": 3.94, "asymmetry": 0.37}, "C2": {"Vzz_1e21_V_per_m2": 2.82, "asymmetry": 0.37}, "C3": {"Vzz_1e21_V_per_m2": 2.79, "asymmetry": 0.77}, "C4": {"Vzz_1e21_V_per_m2": 3.65, "asymmetry": 0.26}, "C5": {"Vzz_1e21_V_per_m2": -2.93, "asymmetry": 0.31}, "C6": {"Vzz_1e21_V_per_m2": 3.22, "asymmetry": 0.2}, "C7": {"Vzz_1e21_V_per_m2": 1.36, "asymmetry": 0.75}, "C8": {"Vzz_1e21_V_per_m2": 0.63, "asymmetry": 0.22}, "C9": {"Vzz_1e21_V_per_m2": 2.09, "asymmetry": 0.41}, "C10": {"Vzz_1e21_V_per_m2": 5.58, "asymmetry": 0.18}, "C11": {"Vzz_1e21_V_per_m2": 2.35, "asymmetry": 0.18}, "H1": {"Vzz_1e21_V_per_m2": 2.63, "asymmetry": 0.21, "isotope": "2H", "quadrupole_coupling_size_MHz": 0.182, "highest_NQR_line_MHz": 0.146}, "H2": {"Vzz_1e21_V_per_m2": 3.18, "asymmetry": 0.17, "isotope": "2H", "quadrupole_coupling_size_MHz": 0.22, "highest_NQR_line_MHz": 0.174}, "H3": {"Vzz_1e21_V_per_m2": 2.63, "asymmetry": 0.07, "isotope": "2H", "quadrupole_coupling_size_MHz": 0.181, "highest_NQR_line_MHz": 0.139}, "H4": {"Vzz_1e21_V_per_m2": 3.09, "asymmetry": 0.19, "isotope": "2H", "quadrupole_coupling_size_MHz": 0.213, "highest_NQR_line_MHz": 0.17}, "H5": {"Vzz_1e21_V_per_m2": 2.77, "asymmetry": 0.03, "isotope": "2H", "quadrupole_coupling_size_MHz": 0.191, "highest_NQR_line_MHz": 0.145}, "H6": {"Vzz_1e21_V_per_m2": 2.8, "asymmetry": 0.04, "isotope": "2H", "quadrupole_coupling_size_MHz": 0.194, "highest_NQR_line_MHz": 0.147}, "H7": {"Vzz_1e21_V_per_m2": 2.68, "asymmetry": 0.04, "isotope": "2H", "quadrupole_coupling_size_MHz": 0.185, "highest_NQR_line_MHz": 0.141}, "H8": {"Vzz_1e21_V_per_m2": 2.83, "asymmetry": 0.03, "isotope": "2H", "quadrupole_coupling_size_MHz": 0.196, "highest_NQR_line_MHz": 0.148}, "H9": {"Vzz_1e21_V_per_m2": 2.75, "asymmetry": 0.04, "isotope": "2H", "quadrupole_coupling_size_MHz": 0.19, "highest_NQR_line_MHz": 0.144}, "H10": {"Vzz_1e21_V_per_m2": 2.7, "asymmetry": 0.06, "isotope": "2H", "quadrupole_coupling_size_MHz": 0.187, "highest_NQR_line_MHz": 0.143}, "H11": {"Vzz_1e21_V_per_m2": 2.84, "asymmetry": 0.03, "isotope": "2H", "quadrupole_coupling_size_MHz": 0.196, "highest_NQR_line_MHz": 0.149}, "H12": {"Vzz_1e21_V_per_m2": 2.83, "asymmetry": 0.02, "isotope": "2H", "quadrupole_coupling_size_MHz": 0.196, "highest_NQR_line_MHz": 0.148}, "H13": {"Vzz_1e21_V_per_m2": 2.72, "asymmetry": 0.1, "isotope": "2H", "quadrupole_coupling_size_MHz": 0.188, "highest_NQR_line_MHz": 0.146}, "H14": {"Vzz_1e21_V_per_m2": 2.72, "asymmetry": 0.07, "isotope": "2H", "quadrupole_coupling_size_MHz": 0.188, "highest_NQR_line_MHz": 0.144}, "H15": {"Vzz_1e21_V_per_m2": 2.74, "asymmetry": 0.03, "isotope": "2H", "quadrupole_coupling_size_MHz": 0.189, "highest_NQR_line_MHz": 0.143}, "H16": {"Vzz_1e21_V_per_m2": 2.83, "asymmetry": 0.04, "isotope": "2H", "quadrupole_coupling_size_MHz": 0.195, "highest_NQR_line_MHz": 0.148}, "O1": {"Vzz_1e21_V_per_m2": -13.1, "asymmetry": 0.59, "isotope": "17O", "quadrupole_coupling_size_MHz": 8.09, "highest_NQR_line_MHz": 2.29}, "O2": {"Vzz_1e21_V_per_m2": -14.1, "asymmetry": 0.12, "isotope": "17O", "quadrupole_coupling_size_MHz": 8.73, "highest_NQR_line_MHz": 2.61}, "O3": {"Vzz_1e21_V_per_m2": 15.2, "asymmetry": 0.48, "isotope": "17O", "quadrupole_coupling_size_MHz": 9.43, "highest_NQR_line_MHz": 2.71}, "O4": {"Vzz_1e21_V_per_m2": -14.2, "asymmetry": 0.13, "isotope": "17O", "quadrupole_coupling_size_MHz": 8.77, "highest_NQR_line_MHz": 2.62}, "N1": {"Vzz_1e21_V_per_m2": -6.97, "asymmetry": 0.5, "Vzz_axis": "at 90° to the line to its nearest atom, an H", "isotope": "14N", "quadrupole_coupling_size_MHz": 3.45, "highest_NQR_line_MHz": 3.02}, "N2": {"Vzz_1e21_V_per_m2": -5.94, "asymmetry": 0.33, "Vzz_axis": "at 86° to the line to its nearest atom, an H", "isotope": "14N", "quadrupole_coupling_size_MHz": 2.93, "highest_NQR_line_MHz": 2.44}, "S": {"Vzz_1e21_V_per_m2": -26.8, "asymmetry": 0.62, "isotope": "33S", "quadrupole_coupling_size_MHz": 45.0, "highest_NQR_line_MHz": 23.9}}}, "structure": {"cell": {"a": 9.273, "b": 7.127, "c": 9.828, "beta": 103.47}, "sites": [["C", "2a", 0.0456, -0.0191, 0.3738], ["C", "2a", 0.0893, 0.1422, 0.29], ["C", "2a", 0.1042, 0.859, 0.8278], ["C", "2a", 0.1326, 0.8151, 0.9784], ["C", "2a", 0.2139, 1, 0.8545], ["C", "2a", 0.2551, 0.9604, 0.0051], ["C", "2a", 0.2468, 0.2016, 0.3653], ["C", "2a", 0.288, 0.4193, 0.8842], ["C", "2a", 0.3017, 0.3682, 0.2952], ["C", "2a", 0.3646, 0.2571, 0.8324], ["C", "2a", 0.4044, 0.7542, 0.6606], ["H", "2a", 0.0122, 0.862, 0.6191], ["H", "2a", 0.0447, 0.7011, 0.3946], ["H", "2a", 0.086, 0.0994, 0.1826], ["H", "2a", 0.094, 0.78, 0.2412], ["H", "2a", 0.2176, 0.3719, 0.9523], ["H", "2a", 0.2317, 0.4912, 0.2959], ["H", "2a", 0.2473, 0.236, 0.474], ["H", "2a", 0.2203, 0.497, 0.7966], ["H", "2a", 0.3009, 0.336, 0.1864], ["H", "2a", 0.32, 0.0815, 0.3663], ["H", "2a", 0.2892, 0.7868, 0.6113], ["H", "2a", 0.3717, 0.5146, 0.9434], ["H", "2a", 0.4449, 0.189, 0.9166], ["H", "2a", 0.4193, 0.296, 0.7499], ["H", "2a", 0.4333, 0.6202, 0.6203], ["H", "2a", 0.4185, 0.7452, 0.7736], ["O", "2a", 0.0034, 0.5162, 0.5214], ["O", "2a", 0.0769, 0.7101, 0.0506], ["O", "2a", 0.2545, 0.1158, 0.7677], ["O", "2a", 0.3461, 1.0171, 0.1074], ["N", "2a", 0.0135, 0.7971, 0.7132], ["N", "2a", 0.071, 0.8078, 0.3358], ["S", "2a", 0.4856, 0.4434, 0.3834]], "relaxed_in": "r²SCAN+rVV10", "starting_structure": "a measured one from the Crystallography Open Database"}, "ground_state": {"method": "r²SCAN+rVV10", "program": "dft", "energy_above_hull_meV_per_atom": 215, "magnetic_order": "none"}, "notes_on_the_results": {"notes": ["By Löwdin's projections, N1's p orbital along the axis of Vzz holds 1.58 electrons, and the two across it 1.24 each on average; N2's p orbital along the axis of Vzz holds 1.61 electrons, and the two across it 1.30 each on average. These counts move charge from anions to cations, so they compare only between sites with like neighbours, and to about 0.03 electron. In our tests such counts followed large changes of a gradient, but not always those of about 10%.", "The remaining notes are on the crystal's structure and ground state.", "The crystal's relaxation moved far from the starting structure.", "Its volume ends 8% smaller than in the measured structure from which it began. The calculation leaves out thermal and zero-point expansion."]}, "run_times": {"this_property": ["r²SCAN+rVV10 single point with electric field gradients (68 atoms, 60 k-points): 27 s on 16 vCPUs (AMD EPYC).", "r²SCAN+rVV10 single point (68 atoms, 60 k-points): 32 s on 16 vCPUs (AMD EPYC).", "Together these used 16 vCPU-minutes."]}}